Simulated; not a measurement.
{"formula": "HfSnO4", "space_group": "Cmmm", "property": "band gap", "method": {"name": "HSE06, without phonons or spin–orbit coupling, but for the values that name the coupling", "program": "dft"}, "notes": ["The change that spin–orbit coupling makes to the gap is from HSE06 made self-consistent with it."], "values": {"band_gap_eV": 4.12, "gap_type": "direct", "valence_top_at": "Γ", "conduction_bottom_at": "Γ", "least_direct_gap_eV": 4.12, "band_gap_with_spin_orbit_eV": 4.12, "least_direct_gap_with_spin_orbit_eV": 4.12}, "structure": {"cell": {"a": 6.779, "b": 6.831, "c": 3.201}, "sites": [["Hf", "2a", 0, 0, 0], ["Sn", "2c", 0.5, 0, 0.5], ["O", "4h", 0.1957, 0, 0.5], ["O", "4i", 0, 0.3062, 0]], "relaxed_in": "r²SCAN", "starting_structure": "a calculated one, made by putting other elements into a structure from the Materials Project or the Crystallography Open Database and relaxing it with the learned potential PET-OMat"}, "ground_state": {"method": "r²SCAN", "program": "dft", "energy_above_hull_meV_per_atom": 26, "band_gap_eV": 3.05, "band_gap_with_spin_orbit_eV": 3.06, "magnetic_order": "none"}, "notes_on_the_results": {"on_the_method": {"known_error": "In our tests on crystals other than halides to which it gave 4 to 6 eV, HSE06 missed 14 measured band gaps by 0.4 eV on average, nearly always too narrow, and 28 edges of absorption by as much, either way."}}, "run_times": {"this_property": ["HSE06 single point, 2 runs (6 atoms): 5 s (64 k-points) and 7 s (54 k-points) on 16 vCPUs.", "HSE06+SOC single point (6 atoms, 54 k-points): 14 s on 16 vCPUs (AMD EPYC).", "Together these used 6.9 vCPU-minutes."]}}